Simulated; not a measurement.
{"formula": "BaYMn2O5", "space_group": "P4/mmm", "property": "magnetic ground state among collinear orders", "method": {"name": "r²SCAN", "program": "dft", "known_error": "On oxides and halides that come out as metals without a U in our tests, it told rightly whether a magnet has a net moment or is an antiferromagnet in 25 of 44, and gave moments to 32 of 38 that have no magnetic order. Its competing phases and elements may have used one too. Put on one zero, their energies agreed within 0.13 meV per atom in nine of ten, but about one magnetic run in fifty ended in another state."}, "notes": ["The moments are spins alone, and a site's is that within a sphere whose radius is about 0.4 of its atom's shortest bond.", "A label such as O2 counts that element's sites, in the structure's order.", "A measured crystal that otherwise matches it is reported with a distortion to a lower symmetry, which the calculated one lacks.", "Without a U, r²SCAN can turn an insulating oxide or halide with moments into a metal.", "r²SCAN can give a metal moments that are too large, or that the real one lacks, and can choose the wrong order."], "caution": "Some of these results are doubtful; see the notes after them.", "values": {"magnetic_order": "antiferromagnetic", "kind_of_order_is_decided_in_this_method": true, "net_moment_μB_per_formula_unit": 0.0, "site_moments_μB": {"Mn": [3.54, -3.54], "O2": [0.05, -0.05]}, "list_of_orders": [{"order": "the ground state's order (spins opposed in all of the Mn–Mn pairs at 3.56 Å, none at 3.92 Å and all at 4.09 Å)", "energy_meV_per_magnetic_atom": -125}, {"order": "spins opposed in all of the Mn–Mn pairs at 3.56 Å, none at 3.92 Å and none at 4.09 Å", "energy_meV_per_magnetic_atom": -67}, {"order": "spins opposed in none of the Mn–Mn pairs at 3.56 Å, none at 3.92 Å and all at 4.09 Å", "energy_meV_per_magnetic_atom": -65}, {"order": "spins opposed in all of the Mn–Mn pairs at 3.56 Å, half at 3.92 Å and all at 4.09 Å", "energy_meV_per_magnetic_atom": -64}, {"order": "parallel spins", "energy_meV_per_magnetic_atom": 0}, {"order": "spins opposed in all of the Mn–Mn pairs at 3.56 Å, all at 3.92 Å and all at 4.09 Å", "energy_meV_per_magnetic_atom": 65}]}, "measured": ["The measured magnetic order is ferrimagnetic, down to 100 K, by neutron diffraction, for the crystal whose published structure has space group P4/nmm (Mcallister and Attfield, Journal of Materials Chemistry, 1998).", "A real order can be non-collinear, or repeat over a longer distance than any of the few arrangements that are calculated.", "Measured on BaYMn2O5 (P4/nmm): saturation moment per atom 0.1056 μB (powder, magnetization)."], "structure": {"cell": {"a": 3.925, "c": 7.503}, "sites": [["Ba", "1a", 0, 0, 0], ["Y", "1b", 0, 0, 0.5], ["Mn", "2h", 0.5, 0.5, 0.2692], ["O", "1c", 0.5, 0.5, 0], ["O", "4i", 0, 0.5, 0.3123]], "relaxed_in": "r²SCAN", "starting_structure": "a calculated one from the Materials Project"}, "ground_state": {"method": "r²SCAN", "program": "dft", "energy_above_hull_meV_per_atom": 0}, "notes_on_the_results": {"notes": ["By their coarse meshes of k-points, the list's energies can be several meV off.", "Spins are opposed in all of the Mn–Mn pairs at 3.46 Å and in none at 3.93 Å. The spins form alternating (001) layers, 3.5 to 4.0 Å apart. The pairs that O bridges at over 140° are Mn–O–Mn at 3.93 Å (161°), all parallel; and Mn–O–Mn at 4.04 Å (180°), all opposed.", "This is the lowest state found from 12 collinear starts. The list's distances and energies, per Mn, are from rougher runs with fewer k-points, on the structure relaxed from parallel spins. With the two compared states relaxed and with the full k-points, this state lies 138 meV per Mn below parallel spins. The list leaves out further states, from −23 up.", "The Mn ions lie on a symmetry axis and, by a rough count from the net moment, may have their d level partly filled, and no run started from a Jahn–Teller distortion that alternates from ion to ion. So r²SCAN could have missed a gap that needs such a distortion, or an order of the orbitals or charges."]}}